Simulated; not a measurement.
{"formula": "RbPmTe2", "space_group": "R-3m", "property": "orbital make-up of the electronic states", "method": {"name": "r²SCAN+rVV10, with Löwdin's projections of the states", "program": "our DFT code", "known_error": "In our tests on 61 crystals, our DFT code and VASP agreed within 0.05 eV on a centre and 1 point on a share nine times in ten, but another choice of orbitals often changes a share by 10 to 60% of itself, and typically moves a centre by 0.1 eV, or by 0.3 for an early metal's d and 0.7 for a metal's p."}, "notes": ["Our DFT code projects the states on free atoms' orbitals, made orthogonal by Löwdin's method, and our own script averages over energy, so counts and shares are approximate.", "A shell's centre is the mean energy of the middle 80% of its filled states, over all its element's atoms, and its marks are the means around their 10% and 90% points. Its count includes its share of the bonds, so a formally empty shell has one too.", "Energies are from the valence-band top, and states are counted down to −17 eV. A shell may have gaps between its marks, so its centre is a mean and needn't be a level. Weight in a distant band can pull a mark far out, and the centre too.", "The shares of the highest filled and the lowest empty state are means over any states that are degenerate with them. Those within 0.3 eV can differ, since a flatter band nearby can outweigh that state.", "The rest of the states lies in shells that aren't named, such as most elements' outer s, or in no orbital, as between the atoms. Most metals' empty p shells aren't projected on, so their neighbours' counts and shares take in part of that weight.", "The d shell of Pm is wide enough to take in part of the neighbours' states, so its weight in the filled states can be too high.", "These states are calculated without spin–orbit coupling, which would split Rb 4p and Te 5p.", "The remaining notes are on the crystal's structure and ground state.", "Pm is calculated as trivalent, with its 4f electrons held in the core, so their moment and levels are left out. Its PAW file is pslibrary's, regenerated with an added f projector that was set by agreement with VASP.", "The gap in r²SCAN+rVV10 is typically 20 to 30% too narrow, by our tests.", "With spin–orbit coupling a gap in r²SCAN+rVV10 is usually too narrow, so it needn't be nearer the real one than the gap without.", "The ground state's values with spin–orbit coupling are our DFT code's without it, plus the changes that VASP finds in r²SCAN, since our DFT code can't add it with our PAW files that hold 4f electrons in the core."], "caution": "The crystal's structure or ground state is in some doubt; see the notes after the results.", "values": {"filled_shells": {"Rb 4p": {"electrons_per_atom": 6.0, "centre_eV": -11.04, "lower_mark_eV": -11.2, "upper_mark_eV": -10.6}, "Pm 5d": {"electrons_per_atom": 1.8, "centre_eV": null, "lower_mark_eV": null, "upper_mark_eV": -1.1}, "Te 5s": {"electrons_per_atom": 1.7, "centre_eV": -9.91, "lower_mark_eV": -10.6, "upper_mark_eV": -9.7}, "Te 5p": {"electrons_per_atom": 4.8, "centre_eV": -1.54, "lower_mark_eV": -2.5, "upper_mark_eV": -0.6}}, "shares_within_0.3_eV_of_the_valence_band_top_percent": {"Te 5p": 94, "Pm 5d": 4, "the rest": 2}, "shares_within_0.3_eV_of_the_conduction_band_bottom_percent": {"Pm 5d": 77, "Te 5p": 8, "the rest": 14}, "shares_of_the_highest_filled_state_percent": {"Te 5p": 99, "the rest": 1}, "shares_of_the_lowest_empty_state_percent": {"Pm 5d": 78, "Te 5p": 6, "the rest": 16}}, "structure": {"cell": {"a": 4.58, "c": 25.342}, "sites": [["Rb", "3a", 0, 0, 0], ["Pm", "3b", 0, 0, 0.5], ["Te", "6c", 0, 0, 0.2356]], "relaxed_in": "r²SCAN+rVV10", "starting_structure": "a calculated one from the Alexandria database"}, "ground_state": {"method": "r²SCAN+rVV10", "program": "our DFT code", "energy_above_hull_meV_per_atom": 0, "magnetic_order_without_4f_moments": "none"}, "notes_on_the_results": {"notes": ["Part of Pm 5d lies far down, among the s bands, which pull its lower mark down to −8.0 eV, and can pull its centre too, which comes out at −2.20 eV, so neither is given as a value.", "The highest energy at which Rb 4p holds most of the states is −10.91 eV, and the next band begins 0.30 eV above that.", "The remaining notes are on the crystal's structure and ground state.", "The ground state's band edges weren't searched for again with spin–orbit coupling, so its gap with that may be too wide."]}, "run_times": {"this_property": ["Our DFT code, r²SCAN+rVV10 single point with density of states (4 atoms, 7×7×7 k-mesh, 14×14×14 k-mesh for the density of states): 18 s on 16 vCPUs (Intel Xeon)."]}}